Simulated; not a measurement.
{"formula": "C13H17BCl2N2", "space_group": "Cc", "property": "spin–orbit splittings at the band edges", "method": {"name": "r²SCAN with spin–orbit coupling", "program": "dft", "known_error": "In our tests on 11 semiconductors with no atom heavier than tellurium, r²SCAN's split-off energies were typically 5% under the measured ones (in Carrier and Wei, arXiv:cond-mat/0403409), while its gaps are usually too narrow, and its spin splittings have had only one test against measurement (Sakano et al., arXiv:1205.3005)."}, "notes": ["The bands, and so the gap, were made self-consistent with spin–orbit coupling, with no atom moved.", "Coordinates of k are in the reciprocal axes of the conventional cell.", "The remaining notes are on the crystal's structure and ground state.", "In a crystal of molecules, the gap in r²SCAN+rVV10 was typically 35 to 45% narrower than by G₀W₀ in our tests."], "values": {"r²SCAN_gap_without_the_coupling_eV": 4.12, "r²SCAN_gap_with_the_coupling_eV": 4.12, "valence_top_at": "zone-boundary point k = (0.5, 0.5, 0)", "conduction_bottom_at": "near k = (0.02, 0.44, 0)", "valence_spin_splitting_meV": 0, "valence_spin_splitting_coefficient_α_eV_Å": "under 0.05", "conduction_spin_splitting_meV": 1}, "structure": {"cell": {"a": 14.963, "b": 7.358, "c": 13.061, "beta": 109.73}, "sites": [["C", "4a", 0, 0.0086, 0], ["C", "4a", 0.0026, 0.1334, 0.6966], ["C", "4a", 0.0186, 0.478, 0.971], ["C", "4a", 0.0774, 0.0404, 0.0939], ["C", "4a", 0.0804, 0.0279, 0.695], ["C", "4a", 0.091, 0.3931, 0.4619], ["C", "4a", 0.1518, 0.1744, 0.3839], ["C", "4a", 0.1777, 0.3478, 0.5337], ["C", "4a", 0.229, 0.4138, 0.645], ["C", "4a", 0.3081, 0.1401, 0.5351], ["C", "4a", 0.4229, 0.4077, 0.0042], ["C", "4a", 0.4249, 0.335, 0.1034], ["C", "4a", 0.4923, 0.1925, 0.7754], ["H", "4a", 0.0006, 0.2342, 0.2073], ["H", "4a", 0.0099, 0.363, 0.9156], ["H", "4a", 0.0029, 0.1922, 0.7728], ["H", "4a", 0.0393, 0.4242, 0.0533], ["H", "4a", 0.1366, 0.1194, 0.0877], ["H", "4a", 0.1904, 0.4745, 0.1656], ["H", "4a", 0.2368, 0.3061, 0.7052], ["H", "4a", 0.2997, 0.464, 0.6526], ["H", "4a", 0.3153, 0.0987, 0.6176], ["H", "4a", 0.3175, 0.0232, 0.4897], ["H", "4a", 0.3607, 0.2437, 0.5364], ["H", "4a", 0.3619, 0.3843, 0.9316], ["H", "4a", 0.3655, 0.2545, 0.1079], ["H", "4a", 0.4306, 0.2444, 0.7929], ["H", "4a", 0.4496, 0.0438, 0.952], ["H", "4a", 0.4814, 0.0484, 0.7556], ["H", "4a", 0.5004, 0.4374, 0.423], ["B", "4a", 0.1661, 0.0151, 0.3054], ["N", "4a", 0.0773, 0.2874, 0.3702], ["N", "4a", 0.2136, 0.2147, 0.4838], ["Cl", "4a", 0.1907, 0.2036, 0.8912], ["Cl", "4a", 0.2785, 0.0791, 0.2747]], "relaxed_in": "r²SCAN+rVV10", "starting_structure": "a measured one from the Crystallography Open Database"}, "ground_state": {"method": "r²SCAN+rVV10", "program": "dft", "energy_above_hull_meV_per_atom": 176, "magnetic_order": "none"}, "notes_on_the_results": {"notes": ["Without the coupling, neither edge is a threefold level that lies clear of the other bands, so no split-off energy is given.", "Spins at the valence edge: the band's two branches lie within 1 meV of each other. Near the zone-boundary point k = (0.5, 0.5, 0) they have no splitting that is linear in k, or one with a coefficient under 0.05 eV Å.", "Spins at the conduction edge: the band's two branches lie within 1 meV of each other. The edge is a valley away from the k-points at which time reversal makes them meet, so it has no linear coefficient."]}, "run_times": {"this_property": ["r²SCAN single point, 2 runs (70 atoms): 17 s (15 k-points) and 38 s (64 k-points) on 16 vCPUs (Intel Xeon).", "r²SCAN single point with band energies, 2 runs (70 atoms, 15 k-points): 39 s (bands at 20 k-points) and 46 s (bands at 53 k-points) on 16 vCPUs (Intel Xeon).", "r²SCAN+SOC single point with band energies (70 atoms, 15 k-points, with a search for the band edges over many further k-points): 3.8 min on 16 vCPUs (Intel Xeon).", "Together these used 97 vCPU-minutes."]}}